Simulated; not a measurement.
{"formula": "PdAl2", "space_group": "Fm-3m", "property": "surface energy and work function", "of": {"face": "(1 1 0)", "termination": "half a plane of PdAl2, with PdAl2 at 2.09 Å beneath it as cut"}, "method": {"name": "r²SCAN on a slab", "program": "dft", "known_error": "In our r²SCAN tests, work functions were 0.2 eV too low on average and up to 0.7 (37 faces of 16 crystals), and five elements' mean surface energies within 21% of measurement; compounds' are untested."}, "notes": ["The surface stress is rough: in our test on one face of a metal, it went from 0.8 to 1.9 N/m with the mesh and the thickness.", "The cut leaves half of one plane on each side, and a face that ends in a whole plane can have very different values.", "The cut breaks 20.3 Al–Al (2.95 Å) and 16.2 Pd–Al (2.56 Å) bonds per nm², for the two new faces together.", "The slab is bare and stoichiometric. A learned potential (PET-OMat) chose its cut and starting positions, from which r²SCAN relaxed it. A reconstruction may have been missed, and no other thickness was tried."], "structure": {"cell": {"a": 5.902}, "sites": [["Pd", "4a", 0, 0, 0], ["Al", "8c", 0.25, 0.25, 0.25]], "relaxed_in": "r²SCAN", "starting_structure": "a calculated one from the Materials Project", "slab": {"atoms": 48, "thickness_A": 16.7, "surface_cell": {"a": 4.17, "b": 11.8, "gamma": 90.0}}}, "values": {"surface_energy_J_per_m2": 1.47, "work_function_eV": 4.37, "tensile_surface_stress_averaged_over_directions_N_per_m": -0.1, "outer_atoms_move_out_from_slab_middle_A": {"Pd": 0.02, "Al": -0.16}}, "ground_state": {"method": "r²SCAN", "program": "dft", "energy_above_hull_meV_per_atom": 39, "magnetic_order": "none"}, "notes_on_the_results": {"notes": ["Another cut of this face gives 1.39 J/m²."]}, "run_times": {"this_property": ["The learned potential PET-OMat, first guess at the structure, which DFT may not use (3 atoms): 13 s on 4 vCPUs (AMD EPYC).", "The learned potential PET-OMat, screening and relaxations of candidate slabs, 3 runs (at most 112 atoms): from 27 s (1 face) to 98 s (7 faces) on 16 vCPUs, summing to 2.8 min.", "r²SCAN relaxation in a fixed cell, 5 runs (cell with vacuum): from 8 s (15 atoms, 81 k-points, 4 steps) to 2.9 min (30 atoms, 49 k-points, 4 steps) on 16 vCPUs (AMD EPYC), summing to 6.2 min.", "r²SCAN single point, 4 runs: from 10 s (3 atoms, 3,380 k-points) to 26 s (6 atoms, 2,200 k-points) on 4 vCPUs (AMD EPYC), summing to 71 s.", "r²SCAN single point, 5 runs: from 17 s (24 atoms, 130 k-points, cell with vacuum) to 44 s (48 atoms, 65 k-points, cell with vacuum) on 16 vCPUs, summing to 2.3 min.", "Together these used 3.1 vCPU-hours.", "These runs were for 5 cuts of its faces together."]}}